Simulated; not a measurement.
{"formula": "YAl7N8", "space_group": "Cm", "property": "refractive index and optical absorption", "method": {"name": "r²SCAN by independent particles, moved to HSE06's gap, without excitons, local fields, phonons or spin–orbit coupling", "program": "dft", "known_error": "In our tests on 54 crystals with direct gaps over 1.2 eV, it missed the refractive index measured below the gap by 3% on average, while Abbe numbers were about a quarter too high, and absorption near the edge was often only half the measured."}, "notes": ["The remaining notes are on the crystal's structure and ground state.", "The gap in r²SCAN is typically 20 to 30% too narrow, by our tests."], "structure": {"cell": {"a": 10.182, "b": 6.377, "c": 7.505, "beta": 132.21}, "sites": [["Y", "2a", 0, 0, 0], ["Al", "2a", 0.0957, 0, 0.6747], ["Al", "2a", 0.5066, 0, 0.017], ["Al", "2a", 0.5782, 0, 0.6701], ["Al", "4b", 0.2526, 0.2555, 0.5069], ["Al", "4b", 0.3453, 0.2474, 0.1841], ["N", "2a", 0.219, 0, 0.0078], ["N", "2a", 0.285, 0, 0.6752], ["N", "2a", 0.7011, 0, 0.0124], ["N", "2a", 0.7467, 0, 0.6391], ["N", "4b", 0.0348, 0.2706, 0.1953], ["N", "4b", 0.4445, 0.2547, 0.5126]], "relaxed_in": "r²SCAN", "starting_structure": "an ordered model of a disordered alloy, made by putting other elements into a structure from the Materials Project or the Crystallography Open Database and relaxing it with the learned potential PET-OMat"}, "values": {"refractive_index_at_long_wavelengths": 2.09, "electronic_permittivity": 4.36, "refractive_index_at_589_nm": 2.13, "refractive_index_at_589_nm_by_polarisation": {"nearly perpendicular to the ab plane": 2.13, "along b": 2.13, "at 3° from a": 2.14}, "birefringence_at_long_wavelengths": 0.012, "birefringence_at_589_nm": 0.014, "abbe_number": 35, "onset_of_direct_absorption_at_1_per_μm_eV": 5.04, "onset_above_band_gap_eV": 0.51, "onset_of_direct_absorption_at_10_per_μm_eV": 5.7, "direct_absorption_at_589_nm_per_μm": 0, "efficiency_of_an_ideal_solar_cell_0.5_μm_thick_by_direct_absorption_percent": 0.0}, "ground_state": {"method": "r²SCAN", "program": "dft", "energy_above_hull_meV_per_atom": 152, "magnetic_order": "none"}, "notes_on_the_results": {"notes": ["Every transition is moved up by 0.77 eV, which makes the least direct gap 4.73 eV, as in HSE06. The band gap in HSE06 is 4.53 eV, and without phonons nothing is absorbed between the two.", "The transition across r²SCAN's least direct gap, at Γ, is weak: its Kane energy 2|p|²/m is 0.12 eV, as a mean over polarisations. The first transition at that point whose mean Kane energy is 1 eV or more lies 0.26 eV higher.", "Direct absorption that is under 1 per μm, but can still matter in a thick piece, begins at the least direct gap of 4.73 eV.", "Some polarisation reaches 1 per μm at 4.99 eV, and at 5.25 eV all of them do, a spread of 0.26 eV. The first polarisation lies at 7° from a and the last perpendicular to the ab plane, 85° apart.", "Up to 12 eV, the mean ε₂, smoothed, has a peak of 7.3 at 8.3 eV.", "The onsets share the error of HSE06's gap. In our tests on crystals other than halides to which it gave 4 to 6 eV, HSE06 missed 14 measured band gaps by 0.4 eV on average, nearly always too narrow, and 28 edges of absorption by as much, either way."]}, "run_times": {"this_property": ["HSE06 single point with band energies (16 atoms, 3×3×3 k-mesh, bands at 5 k-points): 15 s on 16 vCPUs (AMD EPYC).", "r²SCAN single point with independent-particle optics, 2 runs (16 atoms, 100 k-points): 16 s (1 k-point for the optics, 31 empty bands) and 2.5 min (48 empty bands) on 4 vCPUs (AMD EPYC).", "Together these used 15 vCPU-minutes."]}}